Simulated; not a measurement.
{"formula": "C18H18Eu2N2O22", "space_group": "P-1", "property": "refractive index and optical absorption", "method": {"name": "r²SCAN+rVV10 by independent particles, moved to HSE06's gap, without excitons, local fields, phonons or spin–orbit coupling", "program": "dft", "known_error": "We have no test on magnets, and in our tests on 54 other crystals with direct gaps over 1.2 eV, it missed the refractive index measured below the gap by 3% on average."}, "notes": ["Spin–orbit coupling, which is left out, splits a partly filled f shell, and may change the gap and this spectrum markedly.", "The onsets share the error of HSE06's gap. We have no test on trivalent europium, whose empty 4f level may set the gap, and in our tests on three chalcogenides of divalent europium, whose gaps start from 4f levels, HSE06 was 1 to 1.5 eV narrower than the measured gap.", "The remaining notes are on the crystal's structure and ground state.", "r²SCAN puts Eu's filled 4f levels too high, which narrows the gap of a compound of divalent Eu or closes it, and its volume can be 5% too small. It also binds trivalent Eu too weakly, by about 0.6 eV for each Eu atom beyond its usual error, in our test against measurement.", "Beside the open 4f shell of trivalent Ce, Eu or Yb, the gap in r²SCAN+rVV10 usually opens at the 4f levels, and was 4 to 8 times too narrow in our tests on five oxides.", "r²SCAN+rVV10 can choose the wrong magnetic order, or give one to a crystal that really has none."], "caution": "Some of these results are doubtful; see the notes after them.", "values": {"refractive_index_at_long_wavelengths": 1.68, "electronic_permittivity": 2.82, "refractive_index_at_589_nm": 1.72, "refractive_index_at_589_nm_by_polarisation": {"at 33° from a": 1.59, "at 19° from c": 1.75, "at 21° from b": 1.81}, "birefringence_at_long_wavelengths": 0.206, "birefringence_at_589_nm": 0.219, "abbe_number": 15, "onset_of_direct_absorption_at_1_per_μm_eV": 2.85, "onset_above_band_gap_eV": 0.03, "onset_of_direct_absorption_at_10_per_μm_eV": 3.68, "direct_absorption_at_589_nm_per_μm": 0, "efficiency_of_an_ideal_solar_cell_0.5_μm_thick_by_direct_absorption_percent": 5.7}, "structure": {"cell": {"a": 7.596, "b": 8.03, "c": 10.493, "alpha": 104.2, "beta": 101.05, "gamma": 92.85}, "sites": [["N", "2i", 0.163, 0.1138, 0.1783], ["H", "2i", 0.1258, 0.1281, 0.2723], ["H", "2i", 0.1379, 0.3701, 0.1865], ["H", "2i", 0.1847, 0.8558, 0.1684], ["H", "2i", 0.2646, 0.6775, 0.9701], ["H", "2i", 0.3291, 0.059, 0.8526], ["H", "2i", 0.302, 0.6048, 0.3464], ["H", "2i", 0.3129, 0.6061, 0.2001], ["H", "2i", 0.3812, 0.6928, 0.7793], ["H", "2i", 0.4623, 0.6936, 0.6524], ["Eu", "2i", 0.3028, 0.3168, 0.6282], ["C", "2i", 0.009, 0.0011, 0.4285], ["C", "2i", 0.0472, 0.5008, 0.4407], ["C", "2i", 0.1778, 0.2516, 0.1302], ["C", "2i", 0.2014, 0.9563, 0.1179], ["C", "2i", 0.2416, 0.2349, 0.0127], ["C", "2i", 0.258, 0.931, 0.9963], ["C", "2i", 0.2724, 0.3908, 0.9624], ["C", "2i", 0.2814, 0.0746, 0.9456], ["C", "2i", 0.477, 0.9526, 0.5521], ["O", "2i", 0.0446, 0.4694, 0.6621], ["O", "2i", 0.0581, 0.1257, 0.6662], ["O", "2i", 0.094, 0.1365, 0.4205], ["O", "2i", 0.2103, 0.472, 0.4559], ["O", "2i", 0.2278, 0.5315, 0.0266], ["O", "2i", 0.2901, 0.7774, 0.9276], ["O", "2i", 0.3434, 0.3735, 0.8622], ["O", "2i", 0.3588, 0.6686, 0.2943], ["O", "2i", 0.385, 0.0258, 0.6316], ["O", "2i", 0.4376, 0.6224, 0.7121], ["O", "2i", 0.4637, 0.1919, 0.4519]], "relaxed_in": "r²SCAN+rVV10", "starting_structure": "a measured one from the Crystallography Open Database"}, "ground_state": {"method": "r²SCAN+rVV10", "program": "dft", "energy_above_hull_meV_per_atom": 115, "magnetic_order": "ferromagnetic", "kind_of_order_is_decided_in_this_method": false}, "notes_on_the_results": {"notes": ["Every transition is moved up by 2.32 eV, which makes the least direct gap 2.82 eV, as in HSE06. That is also its band gap.", "The transition across r²SCAN+rVV10's least direct gap, at Γ, is forbidden or nearly so: its Kane energy 2|p|²/m is under 0.01 eV. The first transition at that point whose mean Kane energy is 1 eV or more lies 2.98 eV higher.", "Some polarisation reaches 1 per μm at 2.82 eV, and at 2.98 eV all of them do, a spread of 0.16 eV. The first polarisation lies at 32° from b and the last at 23° from c, 48° apart.", "Up to 10 eV, the mean ε₂, smoothed by 0.1 eV, has 6 peaks, of which the lowest in energy and the most prominent are 0.71 at 3.1 eV, 1.3 at 6.0 eV, 2.7 at 6.7 eV and 2.9 at 7.5 eV.", "Sunlight (AM1.5G) offers 2.9 mA/cm² above the band gap of 2.82 eV, of which a film 500 nm thick on a mirror, with no reflection at its front, absorbs 2.5. With only the radiative loss of a perfect absorber with that gap, a film's efficiency would be 5.7%. That is as uncertain as the absorption near the edge.", "The shift exceeds the gap that it corrects, so the strength of the absorption near the edge is uncertain. Where that absorption is strong, the index is uncertain too, even at long wavelengths. In a magnet one shift for all transitions is crude, and those within an ion's own shell, which colour many such crystals, are missing. Local fields would lower the index and the absorption most for light polarised perpendicular to its layers. In our tests on four layered semiconductors, that index less the one within the layers was 0.2 to 0.6 too high, so a large birefringence may be half the real one, and a small one many times too small or of the wrong sign. r²SCAN+rVV10 misplaces the f levels of Eu, so the transitions from or to them are unreliable.", "The remaining notes are on the crystal's structure and ground state.", "Its Eu has a moment of about 6 μB, which marks it as trivalent, or nearly so. The real trivalent ion has no moment in its ground state, since its orbital moment, which is left out here, cancels its spin. r²SCAN+rVV10 also puts its one empty majority-spin 4f level at or just above the Fermi level, which closes any real gap or makes it far too narrow.", "The magnetic order is undecided, since the lowest states are too close to rank with confidence."]}, "run_times": {"this_property": ["HSE06 single point with band energies (62 atoms, 18 k-points, bands at 6 k-points, spin-polarised): 77 s on 32 vCPUs (AMD EPYC).", "r²SCAN+rVV10 single point with independent-particle optics (62 atoms, 80 k-points, 311 bands, k·p interpolation between the k-points, spin-polarised): 4.4 min on 16 vCPUs (AMD EPYC).", "r²SCAN+rVV10 single point with independent-particle optics (62 atoms, 80 k-points, 1 k-point for the optics, 93 empty bands, spin-polarised): 7.3 min on 16 vCPUs (AMD EPYC).", "Together these used 3.8 vCPU-hours."]}}